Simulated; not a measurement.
{"step": "AlH2(N(CH3)3)* → AlH2* + N(CH3)3*", "face": "RuAl(100)", "about": "Part of a network of reactions for the thermal atomic layer deposition of RuAl on itself. The slab was cut from the crystal at rev-vdW-DF2's lattice (a = 2.993 Å), and is 8.8 Å thick, with its lowest 57% of atoms held and Al outermost. In rev-vdW-DF2 it had the lowest surface energy of 8 endings of 5 low-index faces that aren't polar, each in its smallest cell, at chemical potentials midway between those of the film's equilibria with its two neighbouring solids. In rev-vdW-DF2's tests of this slab with Cl, CO and an adatom, a finer k-mesh than the energies' moved an energy of adsorption by up to 0.02 eV (0.9%), a wider cell (where the site was the same) by 0.02 eV (0.9%), and more held layers by 0.02 eV (1.2%), where the percentages are of those energies' mean size.", "method": "Plane-wave PAW DFT in our DFT code. rev-vdW-DF2 made the structures and vibrations, from starts that learned potentials proposed, and r²SCAN+rVV10, optB88-vdW and RPBE are single points on those structures. optB88-vdW is close kin to rev-vdW-DF2, so their agreement shows little, and RPBE has no dispersion, so it binds large fragments too weakly. A star marks what is adsorbed. Each fragment is alone in its cell on a clean face, where a film that grows is crowded and rough. Energies are electronic, with no zero-point energy unless they say so. The slab is Al48Ru36, with its lowest 48 atoms held, in a cell of 1.07 nm² by 30 Å, with a dipole correction. Its k-mesh is 2×2 shifted for structures and 3×3 for energies, which are extrapolated from a Gaussian smearing of 0.2 eV. Each energy had a search for lower electronic states. rev-vdW-DF2's also tested for a magnet, and the other methods have spin only where it found one. Wavenumbers are with the slab held still, so by the reduced mass the stretch of a bond to one of its atoms is too low, by up to about half where that atom is much the lighter. Reactants and products are each at their lowest found, and apart, from runs that aren't among those timed here. Atoms count as bonded within 1.22 times the sum of their covalent radii plus 0.1 Å, and hollows of different stacking aren't told apart.", "search": "The learned potential PET-MAD began 18 scans and 40 guesses with the bonds half made, and refined the lowest, which it also tried at 24 other places. Another learned potential climbed from 32 copies of the lowest tops. DFT tried 3 of the lowest paths, and a lower one may exist. Moves between sites and conformers are taken to be faster than the step. One calculator jumped between all these structures, which is the likely cause of any warning on its trajectory's energy.", "known_errors": ["Against 15 barriers of small molecules on Ru, Rh, Ir and NiAl, derived from measurements (three are those of functionals that match molecular beams, one of them RPBE), the mean absolute error was 0.41 eV (46% of the mean size) in rev-vdW-DF2, 0.50 (55%) in r²SCAN+rVV10, 0.35 (39%) in optB88-vdW and 0.16 (18%) in RPBE. On average rev-vdW-DF2 put the 7 from the gas 0.56 eV (77%) too low, the 5 splittings on the surface 0.29 eV (31%) too low and the 3 recombinations 0.28 eV (22%) too high. In rev-vdW-DF2, 29 differences between them of over 0.2 eV (0.87 on average) were 58% off, and 86% had the right sign. So rev-vdW-DF2 missed our pass mark (0.2 eV and 25%, with differences under 50% off and 85% right in sign). RPBE met it. Trends between faces are barely tested. No measured case had a halogen, a precursor or a large ligand, or was on Mo or a silicide.", "In all 26 whole reactions that were checked against tabulated enthalpies (of metal halides, carbonyls and RuO₄), all four methods put the way from the gaseous precursor to the film too far uphill, by a mean 1.6 to 1.9 eV a molecule (47% to 57% of the mean size). Their spread doesn't show this error, and how it's shared among the steps is unknown.", "A random 162 steps were searched again on PET-MAD alone, about three times as hard and from another seed. In rev-vdW-DF2 its top was over 0.1 eV lower (about 14% of a typical barrier) in 24, and that much higher in 11. Only 10 of the lower ones were converged saddles that lead to the products, and those were at most 0.5 eV lower.", "As a test of the program alone, VASP made r²SCAN+rVV10 single points on the same structures for 1099 steps of smaller fragments without spin. Its barriers differed from our DFT code's by a mean 0.004 eV (0.6% of their mean size), and by at most 0.03."], "outcome": "The top is a saddle that was converged on DFT's forces, with a negative curvature along its mode. DFT relaxations from its two sides gave the structures before and after it. Those could stop at 0.05 eV/Å, so either may be a shelf and no true minimum.", "reaction_energy_eV": {"rev-vdW-DF2": -0.2, "r²SCAN+rVV10": 0.03, "optB88-vdW": -0.21, "RPBE": -0.14, "range": "0.24 eV, 166% of their mean size (0.24 eV without RPBE)", "signs": "too near zero to tell"}, "in_rev-vdW-DF2": {"apart": {"AlH2(N(CH3)3)*": "Al to 4 Al and 1 Ru; H to 1 Al (×2)", "AlH2*": "Al to 4 Al and 1 Ru; H to 1 Al (×2)", "N(CH3)3*": "N to 1 Al"}, "along_the_path": {"before": {"eV_against_the_top_on_the_structures_mesh": -0.73, "parting_Al1–N6_Å": 2.07, "bonded": "Al to 4 Al and 1 Ru; H to 1 Al (×2)"}, "top": {"eV_against_the_top_on_the_structures_mesh": 0.0, "parting_Al1–N6_Å": 3.21, "bonded": "Al to 4 Al and 1 Ru; H to 1 Al"}, "after": {"eV_against_the_top_on_the_structures_mesh": -0.04, "parting_Al1–N6_Å": 3.44, "bonded": "Al to 4 Al and 1 Ru; H to 1 Al"}}, "at_the_top": {"bonds_to_the_slab_Å": {"Al1–Ru(s)": [2.45], "Al1–Al(s)": [2.56, 2.74, 2.83, 2.97], "H16–Al(s)": [1.79]}, "own_bonds_Å": {"C2–N6": 1.46, "N6–C7": 1.47, "N6–C11": 1.47, "Al1–H15": 1.6, "Al1–H16": 1.76}, "bader_charge_e": 0.2, "bader_charges_e": {"Al1": 1.81, "C2": 0.32, "N6": -0.98, "C7": 0.31, "C11": 0.31}, "work_function_eV": {"clean": 3.36, "with_it": 3.1}, "d_band_centre_of_the_bonded_atoms_when_clean_eV": -1.24, "largest_move_of_a_slab_atom_Å": 0.45, "wavenumbers_cm-1": "22i 51 66 72 132 137 175 225 263 287 308 314 406 410 425 434 509 605 811 1005 1009 1030 1075 1085 1175 1186 1237 1242 1300 1382 1389 1410 1422 1423 1431 1445 1450 1458 1805 2847 2854 2862 2951 2969 2983 2994 3027 3037", "structure_Å": "Al1 0.00 0.00 1.63; C2 -0.88 4.15 3.14; H3 -0.25 4.77 2.48; H4 -1.90 4.15 2.74; H5 -0.89 4.61 4.15; N6 -0.36 2.78 3.19; C7 1.02 2.80 3.70; H8 1.40 1.78 3.77; H9 1.07 3.27 4.71; H10 1.66 3.38 3.02; C11 -1.23 1.99 4.07; H12 -2.24 1.93 3.63; H13 -0.83 0.98 4.19; H14 -1.31 2.46 5.08; H15 0.72 -0.27 3.03; H16 -1.71 -0.25 1.92; Ru(s) 0.20 0.15 -0.81; Al(s) -0.24 2.38 0.11; Al(s) 2.43 0.60 0.04; Al(s) -2.08 -0.30 0.17; Al(s) 0.66 -2.12 0.02"}}, "run_times": ["a search for a fragment's poses with the learned potential PET-MAD (100 atoms): 662 s on 16 vCPUs (AMD EPYC).", "a search for a step's saddles with the learned potential PET-MAD (100 atoms): 979 s on 16 vCPUs (AMD EPYC).", "rev-vdW-DF2 search for a saddle and its ends in our DFT code, with the learned potential PET-MAD choosing the steps, 2 runs (100 atoms): 808 to 2,227 s each on 16 vCPUs (AMD EPYC).", "rev-vdW-DF2 relaxation of a slab in our DFT code (84 atoms): 28 s on 16 vCPUs (AMD EPYC).", "rev-vdW-DF2 single point on a slab in our DFT code, with a search for lower electronic states, 3 runs (84 to 100 atoms): 17 to 366 s each on 16 vCPUs (AMD EPYC).", "r²SCAN+rVV10 single point on a slab in our DFT code, with a search for lower electronic states, 2 runs (84 to 100 atoms): 123 to 233 s each on 16 vCPUs (AMD EPYC).", "optB88-vdW single point on a slab in our DFT code, with a search for lower electronic states, 2 runs (84 to 100 atoms): 52 to 75 s each on 16 vCPUs (AMD EPYC).", "RPBE single point on a slab in our DFT code, with a search for lower electronic states, 2 runs (84 to 100 atoms): 26 to 55 s each on 16 vCPUs (AMD EPYC).", "searches for saddles and their ends with a learned potential, and not DFT (100 atoms): 22 s on one shared H100.", "rev-vdW-DF2 force constants of an adsorbate by finite differences in our DFT code, 3 runs (100 atoms): 508 to 639 s each on 16 vCPUs (AMD EPYC)."]}